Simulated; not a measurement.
{"step": "TiNF2* → TiF2* + N*", "face": "TiN(100)", "about": "Part of a network of reactions for the thermal atomic layer deposition of TiN on itself. The slab was cut from the crystal at rev-vdW-DF2's lattice (a = 4.230 Å), and is 6.4 Å thick, with its lowest 50% of atoms held and N and Ti outermost. In rev-vdW-DF2 it had the lowest surface energy of 6 endings with the film's own formula, of 6 low-index faces that aren't polar, each in its smallest cell. In rev-vdW-DF2's tests of this slab with Cl, CO and an adatom, a finer k-mesh than the energies' moved an energy of adsorption by up to 0.03 eV (1.4%), a wider cell (where the site was the same) by 0.010 eV (0.5%), and more held layers by 0.12 eV (6.2%), where the percentages are of those energies' mean size. Its low work function can bring the program's warning of density in the vacuum, but 7.5 Å more vacuum moved the energies of NH₃, NH₂ and Br by under 0.001 eV (0.1% of their binding). Vibrations are taken on a rigid slab, so by the reduced mass the stretch of a bond to one of its N, other than H's, can be a quarter or more too low.", "method": "Plane-wave PAW DFT in our DFT code. rev-vdW-DF2 made the structures and vibrations, from starts that learned potentials proposed, and r²SCAN+rVV10, optB88-vdW and RPBE are single points on those structures. optB88-vdW is close kin to rev-vdW-DF2, so their agreement shows little, and RPBE has no dispersion, so it binds large fragments too weakly. A star marks what is adsorbed. Each fragment is alone in its cell on a clean face, where a film that grows is crowded and rough. Energies are electronic, with no zero-point energy unless they say so. The slab is Ti48N48, with its lowest 48 atoms held, in a cell of 1.07 nm² by 22.5 Å, with a dipole correction. Its k-mesh is 2×2 shifted for structures and 3×3 for energies, which are extrapolated from a Gaussian smearing of 0.2 eV. Each energy had a search for lower electronic states. rev-vdW-DF2's also tested for a magnet, and the other methods have spin only where it found one. Wavenumbers are with the slab held still, so by the reduced mass the stretch of a bond to one of its atoms is too low, by up to about half where that atom is much the lighter. Reactants and products are each at their lowest found, and apart, from runs that aren't among those timed here. Atoms count as bonded within 1.22 times the sum of their covalent radii plus 0.1 Å, and hollows of different stacking aren't told apart.", "search": "The learned potential PET-MAD began 18 scans and 40 guesses with the bonds half made, and refined the lowest, which it also tried at 24 other places. Another learned potential climbed from 32 copies of the lowest tops. DFT tried 2 of the lowest paths, and a lower one may exist. Moves between sites and conformers are taken to be faster than the step. One calculator jumped between all these structures, which is the likely cause of any warning on its trajectory's energy.", "known_errors": ["Against 15 barriers of small molecules on Ru, Rh, Ir and NiAl, derived from measurements (three are those of functionals that match molecular beams, one of them RPBE), the mean absolute error was 0.41 eV (46% of the mean size) in rev-vdW-DF2, 0.50 (55%) in r²SCAN+rVV10, 0.35 (39%) in optB88-vdW and 0.16 (18%) in RPBE. On average rev-vdW-DF2 put the 7 from the gas 0.56 eV (77%) too low, the 5 splittings on the surface 0.29 eV (31%) too low and the 3 recombinations 0.28 eV (22%) too high. In rev-vdW-DF2, 29 differences between them of over 0.2 eV (0.87 on average) were 58% off, and 86% had the right sign. So rev-vdW-DF2 missed our pass mark (0.2 eV and 25%, with differences under 50% off and 85% right in sign). RPBE met it. Trends between faces are barely tested. No measured case had a halogen, a precursor or a large ligand, or was on Mo or a silicide.", "In all 26 whole reactions that were checked against tabulated enthalpies (of metal halides, carbonyls and RuO₄), all four methods put the way from the gaseous precursor to the film too far uphill, by a mean 1.6 to 1.9 eV a molecule (47% to 57% of the mean size). Their spread doesn't show this error, and how it's shared among the steps is unknown.", "A random 162 steps were searched again on PET-MAD alone, about three times as hard and from another seed. In rev-vdW-DF2 its top was over 0.1 eV lower (about 14% of a typical barrier) in 24, and that much higher in 11. Only 10 of the lower ones were converged saddles that lead to the products, and those were at most 0.5 eV lower.", "As a test of the program alone, VASP made r²SCAN+rVV10 single points on the same structures for 1099 steps of smaller fragments without spin. Its barriers differed from our DFT code's by a mean 0.004 eV (0.6% of their mean size), and by at most 0.03."], "outcome": "The top is a saddle that was converged on DFT's forces, with a negative curvature along its mode. DFT relaxations from its two sides gave the structures before and after it. Those could stop at 0.05 eV/Å, so either may be a shelf and no true minimum.", "top_above_the_reactants_eV": {"rev-vdW-DF2": 2.73, "r²SCAN+rVV10": 2.94, "optB88-vdW": 2.84, "RPBE": 2.88, "range": "0.21 eV, 7% of their mean size (0.21 eV without RPBE)"}, "reaction_energy_eV": {"rev-vdW-DF2": 2.51, "r²SCAN+rVV10": 2.71, "optB88-vdW": 2.6, "RPBE": 2.65, "range": "0.20 eV, 8% of their mean size (0.20 eV without RPBE)", "signs": "agree"}, "rates": {"about": "By transition-state theory, at kT/h over the highest in free energy of the top and the two sides, with no tunnelling, diffusion or count of equivalent paths. Where two fragments meet, a constant is per site, and is to be multiplied by both coverages. The adsorbate's atoms vibrate harmonically on a rigid slab, with imaginary modes and those under 50 cm⁻¹ raised to that, which understates the entropy of what is loosely bound.", "°C": [200, 300, 400], "forward": {"rev-vdW-DF2_zero_point_change_to_the_top_eV": -0.04, "rev-vdW-DF2_prefactor_over_the_top_at_300_°C_per_s": "8.3e+12", "log10_rate_constant_per_s": {"rev-vdW-DF2": [-15.9, -10.8, -7.2], "r²SCAN+rVV10": [-18.0, -12.6, -8.8], "optB88-vdW": [-17.0, -11.7, -8.0], "RPBE": [-17.4, -12.1, -8.3], "range": [2.1, 1.8, 1.6], "range_without_RPBE": [2.1, 1.8, 1.6]}}, "backward": {"rev-vdW-DF2_zero_point_change_to_the_top_eV": -0.02, "rev-vdW-DF2_prefactor_over_the_top_at_300_°C_per_s": "5.0e+12", "log10_rate_constant_per_s": {"rev-vdW-DF2": [10.5, 10.9, 11.2], "r²SCAN+rVV10": [10.5, 10.9, 11.2], "optB88-vdW": [10.4, 10.8, 11.1], "RPBE": [10.4, 10.9, 11.2], "range": [0.1, 0.1, 0.1], "range_without_RPBE": [0.1, 0.1, 0.1]}}}, "in_rev-vdW-DF2": {"apart": {"TiNF2*": "Ti to 1 N and 4 Ti; F to 1 Ti (×2); N to 1 Ti", "TiF2*": "Ti to 1 N and 4 Ti; F to 1 Ti (×2)", "N*": "N to 1 N and 2 Ti"}, "along_the_path": {"before": {"eV_against_the_top_on_the_structures_mesh": -0.59, "parting_Ti1–N4_Å": 1.96, "bonded": "Ti to 2 N and 2 Ti; F to 1 Ti; N to 1 N and 2 Ti"}, "top": {"eV_against_the_top_on_the_structures_mesh": 0.0, "parting_Ti1–N4_Å": 2.74, "bonded": "Ti to 1 N and 4 Ti; F to 1 Ti (×2); N to 1 N and 2 Ti"}, "after": {"eV_against_the_top_on_the_structures_mesh": -0.13, "parting_Ti1–N4_Å": 3.31, "bonded": "Ti to 1 N and 4 Ti; F to 1 Ti (×2); N to 1 N and 2 Ti"}}, "at_the_top": {"bonds_to_the_slab_Å": {"Ti1–N(s)": [1.87], "Ti1–Ti(s)": [2.77, 2.91, 3.02, 3.19], "F2–Ti(s)": [2.33], "F3–Ti(s)": [2.17], "N4–N(s)": [1.4], "N4–Ti(s)": [2.04, 2.11]}, "own_bonds_Å": {"Ti1–F2": 1.89, "Ti1–F3": 1.93}, "bader_charge_e": -0.76, "bader_charges_e": {"Ti1": 1.55, "F2": -0.75, "F3": -0.75, "N4": -0.81}, "work_function_eV": {"clean": 3.17, "with_it": 3.54}, "d_band_centre_of_the_bonded_atoms_when_clean_eV": 0.79, "moment_of_the_cell_μB": 0.74, "largest_move_of_a_slab_atom_Å": 0.21, "wavenumbers_cm-1": "100i 113 134 155 174 227 286 320 409 482 571 663", "structure_Å": "Ti1 0.00 0.00 1.85; F2 0.58 -1.76 2.22; F3 0.01 1.91 2.07; N4 -2.48 0.92 1.14; Ti(s) 0.76 -2.22 -0.06; Ti(s) 0.03 2.18 -0.09; Ti(s) 2.49 0.36 -0.11; Ti(s) -1.87 -0.58 -0.10; N(s) 0.29 -0.04 0.00; Ti(s) -4.22 1.13 -0.04; N(s) -2.09 1.67 0.03"}}, "run_times": ["a search for a fragment's poses with the learned potential PET-MAD (100 atoms): 405 s on 16 vCPUs (AMD EPYC).", "a search for a step's saddles with the learned potential PET-MAD (100 atoms): 735 s on 16 vCPUs (Intel Xeon).", "rev-vdW-DF2 search for a saddle and its ends in our DFT code, with the learned potential PET-MAD choosing the steps (100 atoms): 2,461 s on 16 vCPUs (Intel Xeon).", "rev-vdW-DF2 relaxation of a slab in our DFT code (96 atoms): 72 s on 16 vCPUs (Intel Xeon).", "rev-vdW-DF2 single point on a slab in our DFT code, with a search for lower electronic states, 3 runs (96 to 100 atoms): 50 to 594 s each on 16 vCPUs (AMD EPYC, Intel Xeon).", "r²SCAN+rVV10 single point on a slab in our DFT code, with a search for lower electronic states, 2 runs (96 to 100 atoms): 131 to 821 s each on 16 vCPUs (AMD EPYC, Intel Xeon).", "optB88-vdW single point on a slab in our DFT code, with a search for lower electronic states, 2 runs (96 to 100 atoms): 105 to 632 s each on 16 vCPUs (Intel Xeon).", "RPBE single point on a slab in our DFT code, with a search for lower electronic states, 2 runs (96 to 100 atoms): 47 to 500 s each on 16 vCPUs (Intel Xeon).", "searches for saddles and their ends with a learned potential, and not DFT (100 atoms): 13 s on one shared H100.", "rev-vdW-DF2 force constants of an adsorbate by finite differences in our DFT code (100 atoms): 642 s on 16 vCPUs (AMD EPYC)."]}